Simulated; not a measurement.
{"formula": "SrAg2(CO3)2", "space_group": "P-3", "property": "lattice thermal conductivity", "of": {"temperature_K": 300}, "method": {"name": "harmonic phonons by finite displacements in r²SCAN+rVV10", "program": "Our DFT code for the forces and phonopy 4.13 for the interpolation, with our own scripts for the force constants and sums", "known_error": "In our tests of r²SCAN, 11 of 136 crystals with a measured structure had an imaginary mode, and in 7 crystals whose lowest mode was at 20i to 73i cm⁻¹, VASP's lay within 9 cm⁻¹ of it."}, "notes": ["The remaining notes are on the crystal's structure and ground state.", "r²SCAN+rVV10 puts Cu's and Ag's filled d levels too high, so such a compound's gap is typically 0.8 to 1.5 eV too narrow, and can close."], "structure": {"cell": {"a": 5.446, "c": 5.938}, "sites": [["Ag", "2d", "1/3", "2/3", 0.2873], ["Sr", "1a", 0, 0, 0], ["C", "2d", "1/3", "2/3", 0.7571], ["O", "6g", 0.118, 0.4136, 0.7572]], "relaxed_in": "r²SCAN+rVV10", "starting_structure": "a calculated one from the Alexandria database"}, "values": {"conductivity_W_per_m_K": null}, "ground_state": {"method": "r²SCAN+rVV10", "program": "our DFT code", "energy_above_hull_meV_per_atom": 102, "magnetic_order": "none"}, "notes_on_the_results": {"notes": ["No conductivity was calculated, since the Boltzmann equation needs every phonon to be real.", "There are imaginary modes at 1 of the 4 wavevectors that were calculated. The lowest calculated mode is 26i cm⁻¹ at A. It has 47% of its kinetic energy on Ag, 25% on Sr and 23% on O, and moves the atoms mostly perpendicular to c. So the crystal would distort at 0 K, unless zero-point motion prevents it. Heat can make such a structure stable, which harmonic phonons can't show."]}, "run_times": {"this_property": ["Our DFT code, r²SCAN+rVV10 single point (11 atoms, 144 k-points): 12 s on 4 vCPUs (AMD EPYC).", "Our DFT code, r²SCAN+rVV10 single point, 54 runs: from 6 s (11 atoms, 144 k-points) to 19 s (22 atoms, 72 k-points) on 16 vCPUs (AMD EPYC), summing to 12 min.", "Our DFT code, r²SCAN DFPT permittivity and Born charges with their ground state (11 atoms, 72 k-points, further k-points of its own for the field's response): 10 s on 16 vCPUs (AMD EPYC).", "phonopy, phonon spectrum and thermal properties from given force constants (11 atoms): 5 s on 4 vCPUs (AMD EPYC).", "phonopy, phonon density of states from given force constants (11 atoms): 3 s on 4 vCPUs (AMD EPYC).", "Together these used 3.2 vCPU-hours."]}}